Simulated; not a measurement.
{"formula": "Fe2MnGa", "space_group": "P4/mmm", "property": "magnetocrystalline anisotropy and orbital moments", "method": {"name": "r²SCAN with spin–orbit coupling, in the projected form, by second variation, summed by tetrahedra, without the spins' canting", "program": "dft", "known_error": "On 20 ferromagnetic metals in our tests, given their measured structures and orders, it had the measured easy direction for 16 and the anisotropy constant within a factor of two for 10, but another order can reverse its sign. r²SCAN has no unique form for spins that can tilt. On 60 random magnets with small cells, in the DFT code but with smearing, older PAW data and coarser k-meshes, the spin–orbit part in its multicollinear form, which we trust less, differed from the projected form's by a median of 21%, and had the other sign for 6."}, "notes": ["The anisotropy is for 0 K, and includes the dipolar energy. We haven't tested the orbital moments against measurements.", "The remaining notes are on the crystal's structure and ground state.", "r²SCAN puts the magnetic metals Cr, Fe and Co too low in energy beside many of their compounds, so one that has been made can seem unstable, most of all where that element is among its competing phases.", "r²SCAN can give a metal moments that are too large, or that the real one lacks, and can choose the wrong order."], "values": {"anisotropy_constant_MJ_per_m3": -0.71, "anisotropy_energy_meV_per_magnetic_atom": -0.075, "easy_plane_at_right_angles_to": "c", "direction_is_clear_of_the_k_point_error": true, "field_that_turns_it_out_of_the_plane_T": 0.96, "spin_magnetisation_T": 1.87, "orbital_moments_μB": {"spins along c": {"Fe": 0.048, "Mn": 0.011}, "spins along a": {"Fe": 0.05, "Mn": 0.014}}}, "structure": {"cell": {"a": 3.588, "c": 3.919}, "sites": [["Fe", "2e", 0, 0.5, 0.5], ["Mn", "1a", 0, 0, 0], ["Ga", "1c", 0.5, 0.5, 0]], "relaxed_in": "r²SCAN", "starting_structure": "a calculated one from the Open Quantum Materials Database"}, "ground_state": {"method": "r²SCAN", "program": "dft", "energy_above_hull_meV_per_atom": 30, "magnetic_order": "ferromagnetic"}, "notes_on_the_results": {"notes": ["Spin–orbit coupling is added to the collinear state by second variation. In r²SCAN the spin moments within atomic spheres are Fe 2.65, Mn 3.15, Ga −0.15 μB. The magnetic atoms are taken to be those of Fe and Mn.", "The spins lie in the plane at right angles to c. Along c they cost 0.075 meV per magnetic atom more, so K = −0.71 MJ/m³, to within about 0.02 from the k-points and how they are summed.", "In meV per magnetic atom, the energy along a less that along c is made of −0.080 from spin–orbit coupling in second variation with smearing, +0.001 from removing the smearing and +0.004 from the dipolar fields between the atoms (without a sample's shape). Half the change in each element's spin–orbit energy is Fe +0.009, Mn −0.063, Ga −0.025. That splits what two elements cause together equally between them, and would add up to the first part if second order were exact.", "Orbital moments are means over a site's atoms, projected on orthogonalised (Löwdin) atomic orbitals, in second variation, and positive where parallel to the atom's spin.", "As a magnet it has no easy axis, and so no magnetic hardness.", "The dipolar part is summed over the spin density of the run without spin–orbit coupling. It leaves out each atom's field on itself, taking an atom to be all the points that lie nearest to it.", "In its projected form, r²SCAN sees the spin density only along the direction that is being tested, so a tilt of the spins away from that direction has no exchange field. Symmetry lets the spins cant when they lie along some of these directions. The projected form leaves out the energy of that canting, which can exceed the whole anisotropy, and reverse its sign.", "The finest k-mesh has 6,912 points. The directions' energies are summed on it by tetrahedra, which have no smearing but converge more slowly with the k-mesh. The density, the spin and orbital moments and the elements' shares have a Gaussian smearing of 0.1 eV. The PAW data and the cutoff, of 561 eV, are the defaults of the DFT code."]}, "run_times": {"this_property": ["r²SCAN single point (4 atoms, 864 k-points, spin-polarised): 26 s on 4 vCPUs (Intel Xeon).", "NumPy and SciPy, dipolar sum over the spin density: 3 s on 4 vCPUs (Intel Xeon).", "r²SCAN single point with force-theorem magnetic anisotropy, continued from the converged state (4 atoms, 864 k-points, 6,912-point k-mesh for the non-self-consistent bands, spin-polarised): 2.9 min on 4 vCPUs (Intel Xeon).", "Together these used 13 vCPU-minutes."]}}